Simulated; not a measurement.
{"formula": "Li4P2S6", "space_group": "P-3m1", "property": "Seebeck coefficient against doping and temperature", "of": {"carriers": "holes"}, "method": {"name": "Boltzmann equation at a constant relaxation time, on HSE06's bands with spin–orbit coupling, as our own script fitted them to its levels and r²SCAN's", "program": "The DFT code and BoltzTraP2 26.3.1", "known_error": "In our only tests with gaps over 1 eV in r²SCAN, on three oxides and TiCoSb, whose gaps reach 2.2 eV, it fell short of all 14 measured coefficients, typically by a third. Our checks add no k-points between the lines that a note describes, so a value can occasionally be off by several times what they show, above all where many bands cross near an edge, as in a supercell."}, "notes": ["Each mass is that of one parabolic band with as many holes and the same conductivity or Seebeck coefficient.", "The values without an axis are for grains of all orientations side by side.", "While one sign of carrier conducts, the coefficient depends on how the relaxation time changes with energy, and not on its length. The second set of values has scattering in proportion to the density of states, which in doped crystals missed measurements by more, nearly always falling short, and sometimes had the wrong sign.", "The highest power factor is sought among the dopings of 10¹⁷ to 10²¹ per cm³ that give the coefficient the carriers' own sign, and leave the Fermi level within 0.5 eV of the gap.", "Doping only moves the Fermi level in the static crystal's bands, which is crude at 10²¹ per cm³. Phonon drag and polarons are left out, and whether the crystal can be so doped or so heated isn't calculated.", "The remaining notes are on the crystal's structure and ground state.", "The gap in r²SCAN is typically 20 to 30% too narrow, by our tests."], "caution": "The crystal's structure or ground state is in some doubt; see the notes after the results.", "values": {"net_doping_per_cm3": [1e+18, 1e+19, 1e+20, 1e+21], "seebeck_coefficient_microvolt_per_K": {"300 K": [525, 329, 150, 39], "600 K": [619, 421, 230, 74], "900 K": [675, 477, 282, 109]}, "seebeck_coefficient_with_scattering_by_density_of_states_microvolt_per_K": {"300 K": [469, 274, 102, -6], "600 K": [557, 360, 169, 10], "900 K": [611, 413, 218, 39]}, "seebeck_coefficient_by_axis_microvolt_per_K": {"a": {"300 K": [525, 329, 149, 39], "600 K": [618, 420, 229, 72], "900 K": [674, 476, 280, 106]}, "c": {"300 K": [526, 330, 151, 44], "600 K": [624, 426, 235, 85], "900 K": [686, 488, 294, 126]}}, "conductivity_over_relaxation_time_1e18_per_ohm_m_s": {"300 K": [0.037, 0.37, 3.5, 25], "600 K": [0.031, 0.31, 3.0, 21], "900 K": [0.024, 0.24, 2.3, 16]}, "conductivity_over_relaxation_time_by_axis_1e18_per_ohm_m_s": {"a": {"300 K": [0.048, 0.48, 4.5, 31], "600 K": [0.041, 0.4, 3.9, 27], "900 K": [0.031, 0.31, 3.0, 21]}, "c": {"300 K": [0.015, 0.15, 1.4, 11], "600 K": [0.013, 0.13, 1.3, 9.2], "900 K": [0.01, 0.1, 1.0, 7.5]}}, "fermi_level_below_the_valence_band_top_eV": {"300 K": [-0.09, -0.03, 0.05, 0.23], "600 K": [-0.24, -0.12, 0.01, 0.2], "900 K": [-0.43, -0.25, -0.07, 0.16]}, "conductivity_mass_in_electron_masses": {"300 K": [0.76, 0.77, 0.8, 1.1], "600 K": [0.9, 0.9, 0.94, 1.4], "900 K": [1.2, 1.2, 1.2, 1.7]}, "seebeck_mass_in_electron_masses": {"300 K": [1.3, 1.3, 1.3, 1.3], "600 K": [1.3, 1.3, 1.3, 1.3], "900 K": [1.4, 1.4, 1.4, 1.3]}, "highest_power_factor_over_relaxation_time_1e10_W_per_m_K2_s": {"300 K": 7.9, "600 K": 18, "900 K": 24}, "doping_at_that_power_factor_per_cm3": {"300 K": 1e+20, "600 K": 3e+20, "900 K": 4e+20}, "seebeck_coefficient_at_that_power_factor_microvolt_per_K": {"300 K": 139, "600 K": 158, "900 K": 176}, "gap_of_these_bands_eV": 3.72}, "structure": {"cell": {"a": 10.541, "c": 6.608}, "sites": [["Li", "6g", 0.3331, 0, 0], ["Li", "6h", 0.3335, 0, 0.5], ["P", "2c", 0, 0, 0.3302], ["P", "2d", "1/3", "2/3", 0.1654], ["P", "2d", "1/3", "2/3", 0.8239], ["S", "6i", 0.1082, 0.8918, 0.7412], ["S", "6i", 0.2253, 0.7747, 0.2392], ["S", "6i", 0.4416, 0.5584, 0.7534]], "relaxed_in": "r²SCAN", "starting_structure": "a calculated one from the Materials Cloud three-dimensional crystals database, as copied in the data set Massive Atomic Diversity"}, "ground_state": {"method": "r²SCAN", "program": "dft", "energy_above_hull_meV_per_atom": 0, "magnetic_order": "none"}, "notes_on_the_results": {"notes": ["The bands are r²SCAN's, corrected by a fit to HSE06's own levels at 33 k-points. Near the edges the fit misses a point that is left out of it by about 3 meV, on average.", "The bands have a gap of 3.72 eV, against a gap of 3.06 eV in r²SCAN with spin–orbit coupling.", "Within 0.3 eV of their top, the valence bands have maxima at Γ (one valley, shared by 2 bands).", "The sums count the calculated bands' states within 1.2 eV of the band edges, with BoltzTraP2's limit on the Fermi function's argument (fd._FD_XMAX) set to 60. For the second set, our script finds the mean squared velocity at each energy in bins of 0.005 meV, on up to eight randomly shifted k-meshes.", "BoltzTraP2 interpolated the bands from 983 k-points that symmetry leaves distinct, and misses further points near the edges by about 1 meV. The crystal's lattice planes lie up to 9.1 Å apart, so each k-point near a band edge was put on a line of 16 across the zone, at right angles to those planes. As a check, the sums were repeated with lines of half as many, with other random shifts. That changes the given tables of Seebeck coefficients and conductivities by 1% or less, with a coefficient's size taken as at least 86 μV/K and at most 500.", "The remaining notes are on the crystal's structure and ground state.", "Learned potentials relaxed some other structures of this formula and put them higher, and DFT didn't calculate them, so one may still be lower."]}, "run_times": {"this_property": ["r²SCAN+SOC single point with band energies, 5 runs (36 atoms, 18 k-points): from 18 s (bands at 3 k-points) to 2.4 min (bands at 57 k-points) on 16 vCPUs (Intel Xeon), summing to 6.7 min.", "Gaussian-process model of a hybrid's correction to the bands, 3 runs: 2 to 3 s each on 4 vCPUs (AMD EPYC), summing to 7 s.", "HSE06+SOC single point with band energies, 4 runs (36 atoms, 9 k-points, light settings): from 4.0 min (bands at 6 k-points) to 4.8 min (bands at 9 k-points) on 32 vCPUs (Intel Xeon), summing to 18 min.", "r²SCAN+SOC single point with band energies, 11 runs (36 atoms, 18 k-points): from 84 s to 3.4 min (both of those: bands at 79 k-points) on 16 vCPUs (Intel Xeon), summing to 22 min.", "BoltzTraP2, band interpolation and Boltzmann transport, 2 runs (36 atoms, 25 bands): 21 s (385 irreducible k-points) and 32 s (983 irreducible k-points) on 4 vCPUs (AMD EPYC).", "BoltzTraP2, band interpolation and search for valleys (36 atoms, 25 bands, 123 irreducible k-points): 3 s on 4 vCPUs (AMD EPYC).", "Together these used 17 vCPU-hours."]}}